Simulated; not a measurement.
{"formula": "YCd4O(BO3)3", "space_group": "Cm", "property": "orbital make-up of the electronic states", "method": {"name": "r²SCAN, with Löwdin's projections of the states", "program": "our DFT code", "known_error": "In our tests on 61 crystals, our DFT code and VASP agreed within 0.05 eV on a centre and 1 point on a share nine times in ten, but another choice of orbitals often changes a share by 10 to 60% of itself, and typically moves a centre by 0.1 eV, or by 0.3 for an early metal's d and 0.7 for a metal's p."}, "notes": ["Our DFT code projects the states on free atoms' orbitals, made orthogonal by Löwdin's method, and our own script averages over energy, so counts and shares are approximate.", "A shell's centre is the mean energy of the middle 80% of its filled states, over all its element's atoms, and its marks are the means around their 10% and 90% points. Its count includes its share of the bonds, so a formally empty shell has one too.", "What a shell has below the lowest energy that is counted, as in the 2s bands of N, O and F, is left out, so its count can be short.", "In our tests against measurement (in arXiv:1505.05245 and arXiv:2007.11150), r²SCAN put the d states of Zn and Cd 1.6 to 3.2 eV too high.", "Energies are from the valence-band top, and states are counted down to −12 eV, or −17 for Cd 4d. A shell may have gaps between its marks, so its centre is a mean and needn't be a level. Weight in a distant band can pull a mark far out, and the centre too.", "The shares of the highest filled and the lowest empty state are means over any states that are degenerate with them. Those within 0.3 eV can differ, since a flatter band nearby can outweigh that state.", "The d shell of Y is wide enough to take in part of the neighbours' states, so its weight in the filled states can be too high.", "The remaining notes are on the crystal's structure and ground state.", "The gap in r²SCAN is typically 20 to 30% too narrow, by our tests."], "caution": "Some of these results are doubtful; see the notes after them.", "values": {"filled_shells": {"Y 4d": {"electrons_per_atom": 1.1, "centre_eV": -2.98, "lower_mark_eV": -5.7, "upper_mark_eV": -1.1}, "Cd 4d": {"electrons_per_atom": 10.0, "centre_eV": -6.41, "lower_mark_eV": -7.1, "upper_mark_eV": -4.5}, "B 2p": {"electrons_per_atom": 1.1, "centre_eV": -4.58, "lower_mark_eV": -6.8, "upper_mark_eV": -2.7}, "O 2p": {"electrons_per_atom": 5.1, "centre_eV": -2.79, "lower_mark_eV": -6.3, "upper_mark_eV": -0.6}}, "shares_within_0.3_eV_of_the_valence_band_top_percent": {"O 2p": 91, "Cd 4d": 6, "Y 4d": 1, "the rest": 2}, "shares_within_0.3_eV_of_the_conduction_band_bottom_percent": {"O 2p": 7, "Y 4d": 1, "B 2p": 1, "the rest": 91}, "shares_of_the_highest_filled_state_percent": {"O 2p": 90, "Cd 4d": 8, "Y 4d": 1, "the rest": 1}, "shares_of_the_lowest_empty_state_percent": {"O 2p": 5, "Y 4d": 1, "the rest": 94}}, "structure": {"cell": {"a": 7.924, "b": 15.726, "c": 3.491, "beta": 99.99}, "sites": [["Y", "2a", 0.0006, 0, -0.0041], ["Cd", "4b", 0.1401, 0.3882, 0.3351], ["Cd", "4b", 0.2615, 0.184, 0.6337], ["B", "2a", 0.3693, 0, 0.7062], ["B", "4b", 0.4513, 0.3039, 0.0868], ["O", "2a", 0.195, 0, 0.5832], ["O", "2a", 0.8236, 0, 0.4231], ["O", "4b", 0.0879, 0.1417, 0.0681], ["O", "4b", 0.2901, 0.324, 0.8919], ["O", "4b", 0.4556, 0.0763, 0.7671], ["O", "4b", 0.476, 0.2323, 0.3129]], "relaxed_in": "r²SCAN", "starting_structure": "a measured one from the Crystallography Open Database"}, "ground_state": {"method": "r²SCAN", "program": "our DFT code", "energy_above_hull_meV_per_atom": 5, "magnetic_order": "none"}, "notes_on_the_results": {"notes": ["The rest of the states lies in shells that aren't named, such as most elements' outer s, or in no orbital, as between the atoms. At the conduction-band bottom it is so large that the named shells are a poor description. Most metals' empty p shells aren't projected on, so their neighbours' counts and shares take in part of that weight."]}, "run_times": {"this_property": ["Our DFT code, r²SCAN single point with density of states (18 atoms, 112 k-points, 1,024-point k-mesh for the density of states): 1.8 min on 16 vCPUs (AMD EPYC)."]}}